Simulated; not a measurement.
{"formula": "CrRh4CuAl2", "space_group": "P4/mmm", "property": "altermagnetism and spin splitting", "method": {"name": "r²SCAN", "program": "dft", "known_error": "Its classing of a given order agreed with a second analysis for all 137 antiferromagnets in our tests, so it is as sure as the calculated order and structure."}, "notes": ["In the calculated order, spins are opposed in half of the Cr–Cr pairs at 4.19 Å and in all at 5.93 Å. The real crystal's pattern can be another.", "The remaining notes are on the crystal's structure and ground state.", "r²SCAN puts the magnetic metals Cr, Fe and Co too low in energy beside many of their compounds, so one that has been made can seem unstable, most of all where that element is among its competing phases.", "r²SCAN can give a metal moments that are too large, or that the real one lacks, and can choose the wrong order."], "values": {"is_altermagnet": false, "largest_spin_moment_within_a_sphere_μB": 2.59}, "structure": {"cell": {"a": 4.194, "c": 5.99}, "sites": [["Cr", "1a", 0, 0, 0], ["Rh", "4i", 0, 0.5, 0.2491], ["Cu", "1d", 0.5, 0.5, 0.5], ["Al", "1b", 0, 0, 0.5], ["Al", "1c", 0.5, 0.5, 0]], "relaxed_in": "r²SCAN", "starting_structure": "a calculated one from the Open Quantum Materials Database"}, "ground_state": {"method": "r²SCAN", "program": "dft", "energy_above_hull_meV_per_atom": 13, "magnetic_order": "antiferromagnetic"}, "notes_on_the_results": {"notes": ["It isn't an altermagnet, since a translation takes one spin's atoms to the other's, which makes the two spins' bands the same at every k-point. None of the orders that were searched is one."]}}